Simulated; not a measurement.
{"formula": "BaFe2GeN2", "space_group": "P2_1/m", "property": "magnetic ground state among collinear orders", "method": {"name": "r²SCAN", "program": "dft", "known_error": "On metals of V to Ni other than oxides and halides in our tests, it told rightly whether a magnet has a net moment or is an antiferromagnet in 82 of 96, made strong magnets' net moments 14% too large on average, and gave moments to 13 of 22 that have no magnetic order. Its competing phases and elements may have used any of our builds. Put on one zero, their energies agreed within 0.13 meV per atom in nine of ten, but about one magnetic run in fifty ended in another state."}, "notes": ["The moments are spins alone, and a site's is that within a sphere whose radius is about 0.4 of its atom's shortest bond.", "Plain r²SCAN's moments in the antiferromagnetic metals that we tested were about right where the measured ones are large, but 1 to 2 μB too high where those are about 2 μB or less. Plain r²SCAN also gives moments, small or large, to many metals that have no magnetic order."], "caution": "Some of these results are doubtful; see the notes after them.", "structure": {"cell": {"a": 6.486, "b": 4.974, "c": 7.391, "beta": 111.7}, "sites": [["Ba", "2e", 0.1814, 0.25, 0.3477], ["Fe", "4f", 0.3622, 0.5003, 0.8083], ["Ge", "2e", 0.701, 0.25, 0.9384], ["N", "2e", 0.1647, 0.25, 0.7213], ["N", "2e", 0.6131, 0.25, 0.3465]], "relaxed_in": "r²SCAN", "starting_structure": "a calculated one from the Alexandria database"}, "values": {"magnetic_order": "antiferromagnetic", "kind_of_order_is_decided_in_this_method": true, "net_moment_μB_per_formula_unit": 0.0, "site_moments_μB": {"Fe": [1.4, -1.4]}, "list_of_orders": [{"order": "the ground state's order (spins opposed in all of the Fe–Fe pairs at 2.49 Å, all at 2.73 Å, none at 5.20 Å and none at 5.48 Å)", "energy_meV_per_magnetic_atom": -104}, {"order": "spins opposed in all of the Fe–Fe pairs at 2.49 Å, all at 2.73 Å, none at 5.20 Å and all at 5.48 Å", "energy_meV_per_magnetic_atom": -103}, {"order": "spins opposed in all of the Fe–Fe pairs at 2.49 Å, all at 2.73 Å, all at 5.20 Å and all at 5.48 Å", "energy_meV_per_magnetic_atom": -102}, {"order": "spins opposed in all of the Fe–Fe pairs at 2.49 Å, all at 2.73 Å, all at 5.20 Å and none at 5.48 Å", "energy_meV_per_magnetic_atom": -101}, {"order": "no moments", "energy_meV_per_magnetic_atom": 0}]}, "ground_state": {"method": "r²SCAN", "program": "dft", "energy_above_hull_meV_per_atom": 135}, "notes_on_the_results": {"notes": ["By their coarse meshes of k-points, the list's energies can be several meV off.", "Spins are opposed in all of the Fe–Fe pairs at 2.49 Å and in all at 2.73 Å.", "This is the lowest state found from 35 collinear starts. The list's distances and energies, per Fe, are from rougher runs with fewer k-points, on one structure close to the final one. With the two compared states relaxed and with the full k-points, this state lies 74 meV per Fe below parallel spins. The list leaves out further states, from −27 up.", "In the relaxed state with parallel spins, an ion's moment is under half of its size here, so that difference isn't a coupling of the spins.", "Without a U, r²SCAN may turn an insulating nitride with moments into a metal: in our tests HSE06 opened a gap of over 0.3 eV in 12 of 40 such metals."]}}